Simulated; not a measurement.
{"formula": "Tl3Bi3US8", "space_group": "R-3m", "property": "altermagnetism and spin splitting", "method": {"name": "r²SCAN+rVV10", "program": "dft", "known_error": "Its classing of a given order agreed with a second analysis for all 137 antiferromagnets in our tests, so it is as sure as the calculated order and structure."}, "notes": ["These values belong to the calculated collinear order, which may well not be the real one, and another order would have others.", "The values leave out spin–orbit coupling.", "The remaining notes are on the crystal's structure and ground state.", "A partly filled 5f shell has several states in r²SCAN, and a calculation can end in one that is up to 0.1 eV per atom above the lowest, with another gap and another ranking of the magnetic orders.", "The moments on uranium are the spins alone, without the orbital moment, which opposes the spin and is usually as large or larger. The real moments on uranium, and their order, may be quite different, or they may vanish.", "r²SCAN puts the filled 5f levels of uranium too high and the empty ones too low, so the real gap may be much wider than r²SCAN's.", "The ground state's band edges weren't searched for again with spin–orbit coupling, so its gap with that may be too wide. The ground state's two gaps alone don't show whether spin–orbit coupling has inverted the bands.", "With spin–orbit coupling a gap in r²SCAN+rVV10 is usually too narrow, unless the bands are inverted, so it needn't be nearer the real one than the gap without.", "r²SCAN+rVV10 can choose the wrong magnetic order, or give one to a crystal that really has none."], "caution": "The crystal's structure or ground state is in some doubt; see the notes after the results.", "values": {"is_altermagnet": false, "largest_spin_moment_within_a_sphere_μB": 1.92}, "structure": {"cell": {"a": 8.134, "c": 22.221}, "sites": [["Tl", "9d", 0.5, 0, 0.5], ["Bi", "9e", 0.5, 0, 0], ["U", "3a", 0, 0, 0], ["S", "6c", 0, 0, 0.2625], ["S", "18h", 0.1611, 0.8389, 0.0681]], "relaxed_in": "r²SCAN+rVV10", "starting_structure": "a calculated one from the Alexandria database"}, "ground_state": {"method": "r²SCAN+rVV10", "program": "dft", "energy_above_hull_meV_per_atom": 19, "magnetic_order": "antiferromagnetic", "kind_of_order_is_decided_in_this_method": false}, "notes_on_the_results": {"notes": ["In the calculated order, spins are opposed in 2/3 of the U–U pairs at 8.13 Å and in 1/3 at 8.77 Å. The real crystal's pattern can be another.", "It isn't an altermagnet, since a translation takes one spin's atoms to the other's, which makes the two spins' bands the same at every k-point. None of the orders that were searched is one.", "The remaining notes are on the crystal's structure and ground state.", "The magnetic order is undecided, since the lowest states are too close to rank with confidence.", "The gap depends on the order: in r²SCAN+rVV10 and on the same k-points, another state, with a net moment of 2.0 μB per formula unit, has a gap that is 0.12 eV narrower.", "In its magnetic order, a distortion strains the crystal by up to 0.3%, which is averaged out in the structure that is given."]}}